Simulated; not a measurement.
{"formula": "La5Ge2Bi2", "space_group": "Cmce", "property": "magnetic moments under pressure", "method": {"name": "r²SCAN+rVV10, from cells of slightly less and more volume with the shape and atoms relaxed, at 0 K", "program": "dft", "known_error": "In our tests of r²SCAN on three strongly magnetic metals, the net moment's fall with pressure was within 12% of the measured one in two of them, but three times too small in YFe₂, and in 29 crystals whose d ln m/d ln V was 1 or more, another meta-GGA found no magnetic order in half, and typically differed by a factor of two in the rest."}, "notes": ["The values leave out spin–orbit coupling."], "caution": "Some of these results are doubtful; see the notes after them.", "values": {"log_moment_slope_with_log_volume": null, "hydrostatic_bulk_modulus_GPa": 48.8}, "structure": {"cell": {"a": 16.165, "b": 8.437, "c": 8.467}, "sites": [["La", "4a", 0, 0, 0], ["La", "16g", 0.1267, 0.1644, 0.3376], ["Ge", "8f", 0, 0.1422, 0.6417], ["Bi", "8d", 0.2049, 0, 0]], "relaxed_in": "r²SCAN+rVV10", "starting_structure": "a calculated one from the Alexandria database"}, "ground_state": {"method": "r²SCAN+rVV10", "program": "dft", "energy_above_hull_meV_per_atom": 31, "magnetic_order": "ferromagnetic", "kind_of_order_is_decided_in_this_method": false}, "notes_on_the_results": {"notes": ["With 2% less and more volume (steps of 0.02 in ln V), and the shape and atoms relaxed, in the same magnetic order, the pressure changes by +0.98 and −0.97 GPa, which is a bulk modulus of 48.8 GPa. Each 1% of volume changes a by 0.27%, b by 0.38% and c by 0.35%.", "The integral of the spin density's size, which is 0.11 μB per atom, changes by +0.79% when squeezed and by +2.69% when stretched. Those make no single slope, as where the spin state changes. The squeezed side alone gives a d ln m/d ln V of −0.40 and the stretched side 1.34, and neither counts as a result.", "The remaining notes are on the crystal's structure and ground state.", "The magnetic order is undecided, since the lowest states are too close to rank with confidence. DFT often gives a metal weak moments that the real one lacks, so this one's may not be real."]}, "run_times": {"this_property": ["r²SCAN+rVV10 relaxation in a fixed cell, 6 runs (18 atoms, 144 k-points, spin-polarised): from 1.7 min to 5.0 min (both of those: 4 steps) on 16 vCPUs, summing to 19 min."]}}